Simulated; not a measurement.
{"material": "A free film of monoclinic (P2₁/c) ZrO2 with (-111) faces, 6 layers of cations thick, at its crystal's own lattice, bare, doped with 1 × (2 Dy for Zr and 1 O vacancy) in the cell", "series": ["A free film of monoclinic (P2₁/c) ZrO2 with (-111) faces, 6 layers of cations thick, at its crystal's own lattice, bare, doped with 1 × (a dopant's neutral group) in the cell. What changes is the dopant.", "A free film of a compound in the phase monoclinic (P2₁/c) with (-111) faces, 6 layers of cations thick, at its crystal's own lattice, bare, doped with 1 × (2 Dy for the host's cation and 1 O vacancy) in the cell. What changes is the compound.", "A free film of ZrO2, 6 layers of cations thick, with 4 in each, at its crystal's own lattice, doped with 1 × (2 Dy for Zr and 1 O vacancy) in the cell. What changes is the phase and its face."], "method": "Plane-wave PAW DFT in VASP 6.6.1, with static nuclei and a 600 eV cutoff, on a neutral periodic film of Zr22Dy2O47 with 14 Å of vacuum and a dipole correction. It was cut from the crystal's r²SCAN+rVV10 structure (indexed on a cell of 5.130, 5.234 and 5.291 Å at 90.0°, 99.1° and 90.0°), with a face of 6.760 × 7.328 Å at 63.6°. The 4f shell of Dy is held in the core. Energies are on a 1×2 k-mesh that is shifted off Γ. Levels are on a 2×2 one with Γ, which can miss a band's edge, and so are HSE06's energies, as differences from r²SCAN+rVV10's. One-shot HSE06 is HSE06's energy and levels on r²SCAN+rVV10's orbitals, without self-consistency. There is no vibrational energy, substrate or electrode. The cell has 24 cation sites, 4 in each layer, so the dopants aren't dilute. At each depth the learned potential PET-MAD, with an electrostatic term of ours, searched their sites and surroundings, from the undoped film's r²SCAN+rVV10 structure. The dopants stay in the named layers of cations, or for an anion beside them, and anything that only balances their charge may lie about a layer further. The middle is only 2 layers under a face's, so it isn't the bulk. It is both central layers, which dopants may share, so the sign of the vacuum's step there can depend on which the search took. r²SCAN+rVV10 relaxed the lowest few, with every atom free and steps from PET-MAD, and the other functionals' values are single points on the lowest that keeps the phase, or failing that the lowest. For the solution energy the undoped film takes up 2 cations of bixbyite Dy2O3 and gives off 2 cations of monoclinic ZrO2. By our own mark, a doped film keeps its phase if the bonds of the half of its cations that lie furthest from the dopants are, as vectors, within 0.16 Å of the undoped film's on average.", "known_errors": ["r²SCAN+rVV10's segregation energies, against 4 estimated from annealed surfaces (Y in ZrO2 and Al2O3, Ca in MgO and Mg in Al2O3): 143% off on average (our mark is 50%), and 3 are too large in size; 4 of 4 have the right sign. This missed our marks. Their trends across dopants, and the solution energies, are unchecked.", "The crystals' ionisation energies in HSE06, one-shot or self-consistent, against 9 from photoemission on oxides and GaN: 7% off on average (our mark is 10%), and 3 are too large in size; the changes between them are 71% off (mark 50%), and 24 of 27 go the right way. This missed our marks.", "A search with twice the effort, from another seed, found a lower form, by over 0.05 eV a cell, in 3 of 35 of the dopants' depths that keep their phase. The largest gain was 1.05 eV a cell, or 70% of their mean solution energy.", "In PBEsol, Quantum ESPRESSO's energies for each area differ from VASP's by 1.1% on average, in 82 of our bare films.", "On average over the 319 of our bare ZrO2 films that had both, one-shot HSE06 differs from self-consistent HSE06 by 0.2% in the energy for each area, +0.05 eV (+0.6%) in the ionisation energy and +0.12 eV (+2.4%) in the gap.", "A dopant's own empty level may be further off. One-shot gaps are wider than self-consistent ones by 10% in TiO2, 32% in CeO2, and within 5% of them in our other compounds that had both.", "A doped film often has several nearly tied forms, and which is lowest can change the vacuum's step by 1 eV, or as much as its whole size."], "doubts": ["Some of these results are doubtful; see the notes after them."], "thickness_at_the_crystal's_density_nm": 1.9, "segregation_energy_eV_per_Dy": {"about": "The film's energy with the dopants there, over that with them in its middle.", "in the top layer": {"r²SCAN+rVV10": -0.974, "r²SCAN": -0.96, "PBEsol": -0.921, "LDA": -0.951, "one-shot HSE06": -0.969, "methods_agree_on_the_sign": "yes"}, "in the second layer": {"r²SCAN+rVV10": -0.55, "r²SCAN": -0.504, "PBEsol": -0.514, "LDA": -0.613, "one-shot HSE06": -0.508, "methods_agree_on_the_sign": "yes"}}, "about_the_edges": "Against the vacuum beside each face. The film's own edges are its last filled and first empty levels, wherever in the film they lie.", "the_undoped_film's_own_edges_eV": {"r²SCAN+rVV10": {"top": {"ionisation_energy": 6.85, "electron_affinity": 2.96}, "bottom": {"ionisation_energy": 6.85, "electron_affinity": 2.95}, "gap": 3.89}, "one-shot HSE06": {"top": {"ionisation_energy": 7.6, "electron_affinity": 2.52}, "bottom": {"ionisation_energy": 7.59, "electron_affinity": 2.52}, "gap": 5.08}}, "about_the_sites": "Coordinations are Hoppe's effective ones, with their weighted bond lengths, and charges are Bader's. A vacancy's place is the undoped film's O site that is left over when the others are paired with the doped film's anions. Those often move so that two or more sites share the vacancy, and another of them, a few Å away, could then as well have been given.", "with_the_dopants": {"in the top layer": {"search": "PET-MAD relaxed 802 starts, of which 0 left the phase, and r²SCAN+rVV10 relaxed 2. Of PET-MAD's starts, 6 came from the forms that like dopants or hosts take. The others ended +0.25 eV from this one.", "r²SCAN+rVV10_change_in_the_bonds_far_from_them_A": 0.0, "that_change_in_each_layer_from_the_top_A": [0.44, 0.08, 0.02, 0.01, 0.0, 0.0], "solution_energy_eV_per_Dy": {"r²SCAN+rVV10": -0.294, "r²SCAN": -0.266, "PBEsol": -0.283, "LDA": -0.345, "one-shot HSE06": -0.299, "methods_agree_on_the_sign": "yes"}, "change_from_the_undoped_film_in_the_top's_vacuum_over_the_bottom's_eV": {"r²SCAN+rVV10": -0.98, "r²SCAN": -0.98, "PBEsol": -0.95, "LDA": -0.94}, "the_film's_own_edges_eV": {"r²SCAN+rVV10": {"top": {"ionisation_energy": 5.87, "electron_affinity": 1.97}, "bottom": {"ionisation_energy": 6.85, "electron_affinity": 2.95}, "gap": 3.9}, "one-shot HSE06": {"top": {"ionisation_energy": 6.62, "electron_affinity": 1.53}, "bottom": {"ionisation_energy": 7.6, "electron_affinity": 2.51}, "gap": 5.08}}, "r²SCAN+rVV10_sites": [{"what": "Dy", "depth_under_the_top_layer_A": -0.25, "coordination": 5.8, "bond_A": 2.289, "bader_charge_e": 2.12}, {"what": "Dy", "depth_under_the_top_layer_A": -0.38, "distances_to_those_before_A": [3.51], "coordination": 5.0, "bond_A": 2.217, "bader_charge_e": 2.1}, {"what": "O vacancy", "depth_under_the_top_layer_A": -1.21, "distances_to_those_before_A": [3.8, 2.15]}]}, "in the second layer": {"search": "PET-MAD relaxed 806 starts, of which 3 left the phase, and r²SCAN+rVV10 relaxed 5. Of PET-MAD's starts, 10 came from the forms that like dopants or hosts take. The others ended +0.04, +0.50, +0.52 and +0.67 eV from this one.", "r²SCAN+rVV10_change_in_the_bonds_far_from_them_A": 0.09, "that_change_in_each_layer_from_the_top_A": [0.81, 0.47, 0.25, 0.13, 0.07, 0.05], "solution_energy_eV_per_Dy": {"r²SCAN+rVV10": 0.13, "r²SCAN": 0.189, "PBEsol": 0.123, "LDA": -0.007, "one-shot HSE06": 0.162, "methods_agree_on_the_sign": "too close to tell"}, "change_from_the_undoped_film_in_the_top's_vacuum_over_the_bottom's_eV": {"r²SCAN+rVV10": -0.4, "r²SCAN": -0.4, "PBEsol": -0.38, "LDA": -0.38}, "the_film's_own_edges_eV": {"r²SCAN+rVV10": {"top": {"ionisation_energy": 6.45, "electron_affinity": 2.42}, "bottom": {"ionisation_energy": 6.84, "electron_affinity": 2.81}, "gap": 4.03}, "one-shot HSE06": {"top": {"ionisation_energy": 7.2, "electron_affinity": 1.96}, "bottom": {"ionisation_energy": 7.59, "electron_affinity": 2.36}, "gap": 5.23}}, "r²SCAN+rVV10_sites": [{"what": "Dy", "depth_under_the_top_layer_A": 2.9, "coordination": 7.1, "bond_A": 2.304, "bader_charge_e": 2.12}, {"what": "Dy", "depth_under_the_top_layer_A": 2.95, "distances_to_those_before_A": [3.65], "coordination": 7.1, "bond_A": 2.289, "bader_charge_e": 2.12}, {"what": "O vacancy", "depth_under_the_top_layer_A": -0.49, "distances_to_those_before_A": [4.98, 4.58]}]}, "in the middle": {"search": "PET-MAD relaxed 960 starts, of which 16 left the phase, and r²SCAN+rVV10 relaxed 3. Of PET-MAD's starts, 9 came from the forms that like dopants or hosts take. The others ended +0.03 and +0.21 eV from this one.", "r²SCAN+rVV10_change_in_the_bonds_far_from_them_A": 0.07, "that_change_in_each_layer_from_the_top_A": [0.01, 0.02, 0.06, 0.47, 0.25, 0.18], "solution_energy_eV_per_Dy": {"r²SCAN+rVV10": 0.68, "r²SCAN": 0.694, "PBEsol": 0.638, "LDA": 0.606, "one-shot HSE06": 0.67, "methods_agree_on_the_sign": "yes"}, "change_from_the_undoped_film_in_the_top's_vacuum_over_the_bottom's_eV": {"r²SCAN+rVV10": 0.39, "r²SCAN": 0.38, "PBEsol": 0.35, "LDA": 0.35}, "the_film's_own_edges_eV": {"r²SCAN+rVV10": {"top": {"ionisation_energy": 6.86, "electron_affinity": 3.31}, "bottom": {"ionisation_energy": 6.47, "electron_affinity": 2.92}, "gap": 3.55}, "one-shot HSE06": {"top": {"ionisation_energy": 7.61, "electron_affinity": 2.89}, "bottom": {"ionisation_energy": 7.22, "electron_affinity": 2.5}, "gap": 4.72}}, "r²SCAN+rVV10_sites": [{"what": "Dy", "depth_under_the_top_layer_A": 9.42, "coordination": 6.0, "bond_A": 2.241, "bader_charge_e": 2.1}, {"what": "Dy", "depth_under_the_top_layer_A": 9.26, "distances_to_those_before_A": [3.57], "coordination": 6.9, "bond_A": 2.3, "bader_charge_e": 2.12}, {"what": "O vacancy", "depth_under_the_top_layer_A": 9.73, "distances_to_those_before_A": [1.99, 3.67]}]}}, "r²SCAN+rVV10_structure_with_the_dopants_in_the_top_layer": {"cell_A": [[6.76, 0.0, 0.0], [3.255, 6.566, 0.0], [0.0, 0.0, 32.0]], "fractional_positions": {"O": "0.3448 0.4992 0.7811; 0.8273 0.9753 0.7799; 0.0994 0.1646 0.7714; 0.8107 0.5595 0.7635; 0.4820 0.1712 0.7297; 0.0427 0.6999 0.7210; 0.4325 0.8037 0.7168; 0.7872 0.2423 0.6938; 0.1400 0.3589 0.6815; 0.7073 0.8810 0.6721; 0.3863 0.5269 0.6584; 0.1127 0.9033 0.6486; 0.7916 0.5512 0.6322; 0.3494 0.0755 0.6272; 0.7128 0.1921 0.6149; 0.0913 0.6024 0.5921; 0.4476 0.7260 0.5816; 0.0074 0.2485 0.5754; 0.6904 0.8960 0.5612; 0.4136 0.2716 0.5480; 0.0956 0.9191 0.5334; 0.6554 0.4418 0.5271; 0.0115 0.5657 0.5151; 0.3957 0.9694 0.4946; 0.7524 0.0929 0.4824; 0.3126 0.6159 0.4761; 0.9942 0.2637 0.4618; 0.7171 0.6382 0.4485; 0.4002 0.2864 0.4346; 0.9593 0.8089 0.4283; 0.3165 0.9336 0.4165; 0.6971 0.3389 0.3949; 0.0593 0.4582 0.3835; 0.6155 0.9850 0.3773; 0.3014 0.6294 0.3636; 0.0221 0.0076 0.3499; 0.7088 0.6549 0.3356; 0.2637 0.1784 0.3286; 0.6221 0.2905 0.3165; 0.0131 0.7020 0.2969; 0.3641 0.8329 0.2860; 0.9186 0.3570 0.2797; 0.5956 0.0012 0.2554; 0.3271 0.3634 0.2468; 0.0282 0.0308 0.2356; 0.5621 0.5422 0.2326; 0.9402 0.6746 0.2189", "Dy": "0.1871 0.8332 0.7647; 0.7102 0.3009 0.7607", "Zr": "0.1603 0.3872 0.7486; 0.7094 0.8435 0.7379; 0.5076 0.2189 0.6646; 0.0333 0.6628 0.6540; 0.4650 0.7679 0.6520; 0.9863 0.2146 0.6435; 0.8081 0.5851 0.5649; 0.3339 0.0333 0.5573; 0.7695 0.1340 0.5519; 0.2955 0.5826 0.5431; 0.1140 0.9531 0.4659; 0.6389 0.3996 0.4578; 0.0730 0.5023 0.4529; 0.5975 0.9488 0.4447; 0.4176 0.3200 0.3675; 0.9429 0.7693 0.3591; 0.3826 0.8642 0.3531; 0.9007 0.3206 0.3458; 0.2416 0.1363 0.2637; 0.7315 0.6863 0.2635; 0.6823 0.2441 0.2549; 0.1957 0.6876 0.2465"}}, "notes_on_the_results": {"doubts": ["With the dopants in the second layer, the O vacancy has ended at or partly at the top face, so the values there include its own segregation."]}, "run_times": ["a crystal's r²SCAN+rVV10 relaxation in VASP, with steps from PET-MAD (12 atoms): 274 s on 16 vCPUs (AMD EPYC).", "a search of the faces with the learned potential PET-MAD, 2 runs (72 atoms): 107 to 313 s each on 16 vCPUs (Intel Xeon).", "a film's r²SCAN+rVV10 relaxation in VASP, with steps from PET-MAD, 11 runs (71 to 72 atoms): 816 to 1,641 s each on 16 vCPUs (AMD EPYC, Intel Xeon).", "a search of the dopants' sites with the learned potential PET-MAD, 12 runs (71 atoms): 252 to 1,008 s each on 32 vCPUs (AMD EPYC, Intel Xeon).", "a search of the dopants' sites with the learned potential PET-MAD, 5 runs (71 atoms): 83 to 153 s each on 8 vCPUs (AMD EPYC).", "a film's single points in VASP, in r²SCAN+rVV10, r²SCAN, PBEsol and the LDA, with Bader's charges by critic2, 4 runs (71 to 72 atoms): 1,437 to 2,184 s each on 16 vCPUs (AMD EPYC, Intel Xeon).", "a film's one-shot HSE06 single point in VASP, after one in r²SCAN+rVV10, 4 runs (71 to 72 atoms): 1,086 to 1,513 s each on 32 vCPUs (AMD EPYC, Intel Xeon).", "a crystal's single points in VASP, in r²SCAN+rVV10, r²SCAN, PBEsol and the LDA, with Bader's charges by critic2 (12 atoms): 253 s on 8 vCPUs (AMD EPYC).", "a crystal's one-shot HSE06 single point in VASP, after one in r²SCAN+rVV10, 2 runs (12 atoms): 197 to 276 s each on 8 vCPUs (AMD EPYC).", "a crystal's r²SCAN+rVV10 relaxation in VASP, with steps from PET-MAD (40 atoms): 1,267 s on 32 vCPUs (AMD EPYC).", "a crystal's single points in VASP, in r²SCAN+rVV10, r²SCAN, PBEsol and the LDA, with Bader's charges by critic2 (40 atoms): 959 s on 32 vCPUs (AMD EPYC).", "a crystal's one-shot HSE06 single point in VASP, after one in r²SCAN+rVV10 (40 atoms): 562 s on 16 vCPUs (AMD EPYC).", "a crystal's single points in VASP, in r²SCAN+rVV10, r²SCAN, PBEsol and the LDA, with Bader's charges by critic2 (12 atoms): 179 s on 16 vCPUs (AMD EPYC)."]}